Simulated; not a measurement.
{"formula": "K3TlNp2O9", "space_group": "P-3m1", "property": "band gap", "method": {"name": "HSE06, without phonons or spin–orbit coupling", "program": "dft", "known_error": "We have no test on such magnets, and in our tests on four magnetic dioxides of actinides HSE06 missed the measured gap by 0.3 eV on average."}, "notes": ["HSE06's band edges were sought on its k-mesh, at points where the ground state's bands lie at or near their edges, and where its own levels pointed to a narrower gap. So a place that symmetry doesn't fix is usually taken from those bands, and is only rough.", "Spin–orbit coupling, which is left out, splits a partly filled f shell, and may change this gap markedly.", "Coordinates of k are in the reciprocal axes of the conventional cell.", "The remaining notes are on the crystal's structure and ground state.", "A partly filled 5f shell has several states in r²SCAN, and a calculation can end in one that is up to 0.1 eV per atom above the lowest, with another gap and another ranking of the magnetic orders.", "The ground state's moments on neptunium are the spins alone, without the orbital moments that spin–orbit coupling brings. The real moments on neptunium, and their order, may be quite different, or they may vanish.", "r²SCAN puts the filled 5f levels of neptunium too high and the empty ones too low, so the real gap may be much wider than r²SCAN's, as it was by 1.5 to 2 eV in our tests of three dioxides.", "r²SCAN can choose the wrong magnetic order, or give one to a crystal that really has none."], "structure": {"cell": {"a": 6.001, "c": 7.379}, "sites": [["K", "1a", 0, 0, 0], ["K", "2d", "1/3", "2/3", 0.3422], ["Tl", "1b", 0, 0, 0.5], ["Np", "2d", "1/3", "2/3", 0.8329], ["O", "3e", 0.5, 0, 0], ["O", "6i", 0.1748, 0.8252, 0.6789]], "relaxed_in": "r²SCAN", "starting_structure": "a calculated one from the Alexandria database"}, "values": {"band_gap_eV": 2.9, "gap_type": "indirect", "valence_top_at": "A", "conduction_bottom_at": "Γ", "least_direct_gap_eV": 3.28, "least_direct_gap_at": "near k = (0.17, 0, 0.33)", "band_gap_with_spin_orbit_eV": null}, "ground_state": {"method": "r²SCAN", "program": "dft", "energy_above_hull_meV_per_atom": 24, "band_gap_eV": 1.68, "band_gap_with_spin_orbit_eV": 1.47, "magnetic_order": "antiferromagnetic"}, "notes_on_the_results": {"notes": ["HSE06 with spin–orbit coupling isn't set up here for magnets. The change that the coupling makes in r²SCAN would leave a gap of 2.69 eV, but what it does to this partly filled shell there needn't hold in HSE06."]}, "run_times": {"this_property": ["HSE06 single point with band energies, 2 runs (15 atoms, 36 k-points, bands at 3 k-points, spin-polarised): 97 s to 2.5 min each on 16 vCPUs (Intel Xeon).", "PBEsol+U single point, 2 runs (15 atoms, 18 k-points, spin-polarised): 22 to 24 s each on 4 vCPUs (Intel Xeon).", "PBEsol+U search for the lowest filling of the orbitals (15 atoms, 18 k-points, spin-polarised, light settings): 19 s on 4 vCPUs (Intel Xeon).", "Together these used 70 vCPU-minutes."]}}